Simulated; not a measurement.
{"formula": "Na2CeSnCl8", "space_group": "P2/m", "property": "Mössbauer parameters", "of": {"nucleus": "119Sn"}, "method": {"name": "r²SCAN+rVV10", "program": "dft", "known_error": "In our tests its isomer shifts missed 27 measured ones by 0.12 mm/s on average, and its splittings were typically a quarter off, and too large for tin(II)."}, "notes": ["The parameters are for atoms at rest. Velocities are for the γ ray of 23.87 keV. The splitting has the sign of eQVzz, for the excited level's tabulated quadrupole moment Q of −132 mb (Stone, IAEA, INDC(NDS)-0833, 2021).", "The hyperfine field rests on the calculated magnetic order, leaves out its orbital and dipolar parts, and isn't given as a value. At Sb in Pd₂MnSb it was 15% too large (Phys. Rev. C 13, OSTI 7362589).", "The isomer shift is against CaSnO₃ or SnO₂, from the density at the nucleus by a straight line that is fitted to the measured shifts of 27 sites. How well it ranks similar crystals hasn't been tested.", "Spin–orbit coupling is left out, which can move the gradients at and beside Ce and Sn. In our tests it moved some heavy elements' by next to nothing, and Bi's in Bi₂Se₃ by over half.", "The gradients are those of the magnetic state, whose order, uneven filling of the orbitals or slight distortion can give a site a gradient or an asymmetry that the structure's symmetry forbids.", "The remaining notes are on the crystal's structure and ground state.", "r²SCAN leaves the 4f electron of trivalent Ce at the Fermi level, which can make an insulator a metal. A partly filled 4f shell has several states in r²SCAN, and a calculation can end in one that is up to 0.1 eV per atom above the lowest.", "Without a U, r²SCAN+rVV10 can turn an insulating oxide or halide with moments into a metal.", "r²SCAN+rVV10 can give a metal moments that are too large, or that the real one lacks, and can choose the wrong order."], "caution": "The crystal's structure or ground state is in some doubt; see the notes after the results.", "values": {"sites": {"Sn": {"isomer_shift_mm_per_s": 3.13, "quadrupole_splitting_mm_per_s": 0.86, "Vzz_1e21_V_per_m2": -10.3, "asymmetry": 0.3, "Vzz_axis": "towards a neighbouring Cl", "contact_hyperfine_field_T": null}}}, "structure": {"cell": {"a": 6.168, "b": 8.34, "c": 6.407, "beta": 92.35}, "sites": [["Na", "2i", 0, 0.2538, 0], ["Ce", "1g", 0.5, 0, 0.5], ["Sn", "1h", 0.5, 0.5, 0.5], ["Cl", "2m", 0.2385, 0, 0.1578], ["Cl", "2n", 0.2433, 0.5, 0.1706], ["Cl", "4o", 0.2678, 0.2541, 0.6546]], "relaxed_in": "r²SCAN+rVV10", "starting_structure": "a calculated one from the Alexandria database"}, "ground_state": {"method": "r²SCAN+rVV10", "program": "dft", "energy_above_hull_meV_per_atom": 108, "magnetic_order": "ferromagnetic"}, "notes_on_the_results": {"notes": ["At Sn the calculation gives a contact hyperfine field of +464.3 T, counted as positive along the crystal's net spin moment.", "By Löwdin's projections, Sn's valence shell holds 1.63 s and 1.47 p electrons, of which the p orbital along the axis of Vzz holds 0.52 electrons, and the two across it 0.47 each on average. These counts move charge from anions to cations, so they compare only between sites with like neighbours, and to about 0.03 electron. In our tests an imbalance of under 0.2 electron followed the gradient poorly. In a few test crystals an s electron was worth about +3.6 mm/s of shift, and a p electron −0.4.", "The remaining notes are on the crystal's structure and ground state.", "The ground state's Fermi level lies about 0.4 eV below a gap of about 0.5 eV, with 1 hole between them for every 12 atoms.", "Spin–orbit coupling takes the ground state's density of states at the Fermi level from 0.59 to 0.16 per eV per atom. So large a change may come from a sharp peak, and is then unreliable."]}, "run_times": {"this_property": ["r²SCAN+rVV10 single point with electric field gradients, 2 runs (12 atoms, spin-polarised): 75 s (256 k-points) and 3.1 min (560 k-points) on 16 vCPUs (Intel Xeon).", "r²SCAN+rVV10 single point (12 atoms, 256 k-points, spin-polarised): 1.8 min on 16 vCPUs (Intel Xeon).", "Together these used 98 vCPU-minutes."]}}